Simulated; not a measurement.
{"property": "capture of carriers at a defect's level", "host": "Hf₀.₅Zr₀.₅O₂ in hafnia's polar orthorhombic form, with Hf and Zr in alternate (001) planes", "formula": "HfZrO4", "space_group": "Pc", "defect": "Ti on a site of Hf next to Y on a site of Zr", "symbol": "Ti_Hf–Y_Zr", "level": "(-1/-2)", "series": ["Capture at the levels of Ti_Hf–Y_Zr in Hf₀.₅Zr₀.₅O₂ in hafnia's polar orthorhombic form, with Hf and Zr in alternate (001) planes", "Capture at the (-1/-2) level of Ti_Hf in Hf₀.₅Zr₀.₅O₂ in hafnia's polar orthorhombic form, with Hf and Zr in alternate (001) planes, alone and with a neighbouring defect", "Capture at the (-1/-2) level of Y_Zr in Hf₀.₅Zr₀.₅O₂ in hafnia's polar orthorhombic form, with Hf and Zr in alternate (001) planes, alone and with a neighbouring defect"], "method": "Every value is calculated by DFT, and not measured, in our plane-wave PAW DFT code. Each is under its method's name: the screened hybrid HSE06; DD-r²SCAN, which is r²SCAN with a share of 1/ε∞ = 0.205 of unscreened exact exchange; the middle-range hybrid HISS; or plain r²SCAN, whose gap is too narrow. The cell has 144 sites, on r²SCAN's lattice, with one mean-value k-point and smooth cutoffs centred on 510 eV (HSE06 and HISS) and 540 eV (DD-r²SCAN and r²SCAN). Each charge's start came from a search of many sites, shapes and spins in r²SCAN and HSE06, on an earlier build. HSE06 relaxed those starts. To find two states that a downhill path joins, one charge's structure is then given the other charge and relaxed. Each method relaxed both states at those spins, and followed each along the line through the minima, with closed shells kept unpolarised. Lower electronic states were searched for at both minima's structures, and not at the other points. The points take a looser SCF tolerance than the default, which moved a test's energy by under 0.2 meV. Where the carrier leaves its orbital on the defect, the difference of the two curves is extended as a straight line. Levels have Kumagai and Oba's correction (Phys. Rev. B 89, 195205), and count from that method's own band edges. The ions beyond the cell are added, as a second vibration that a point charge displaces, to the relaxation energies, Huang–Rhys factors, light, barriers and cross-sections. Cross-sections follow Alkauskas, Yan and Van de Walle (Phys. Rev. B 90, 075202), on each method's anharmonic curves. All take HSE06's electron–phonon coupling with the bands within 26 meV of the edge, uncorrected for the cell's charge, and a point charge's Sommerfeld factor at HSE06's harmonic mean mass. That analysis is by our own code. There is no spin–orbit coupling, dispersion term, vibrational entropy or narrowing of the gap by vibrations.", "lab_check": {"result": "This kind missed most of the marks that were set before it was compared with measurements. Only its levels passed. The figures are HSE06's, mostly for Si, Ge and GaN, and no gate oxide or silicon nitride was checked.", "levels": "Passed in HSE06 and DD-r²SCAN, and missed in the other two. 55 of 57 were found, and missed by 0.13 eV on average (10% of the gap), and by up to 0.67. DD-r²SCAN's missed by 0.13, HISS's by 0.18 and r²SCAN's by 0.28. Differences within a host missed by 0.14 eV, which is 90% of their mean size, though those over 0.2 eV had the right sign in 93% of pairs. The only three in oxides (Ga₂O₃ and ZnO) were all about 0.4 eV too shallow (34 to 71% of their depth). HSE06's gaps of GaN and AlN are 8% too narrow, and the other hybrids' 5 to 16% too wide. Oxides' gaps may be further off.", "relaxation_energies": "Missed. 20 were too large by 0.17 eV on average (53% of the measured mean), as an offset and not a factor, and the other hybrids' were larger still. In GaN about 0.07 eV of that comes from how the measured ones are defined. Changes within a host were good to 28%, and those over 0.1 eV had the right sign in 96% of pairs. Ten phonon energies were 37% too low, largely as they leave out the ions beyond the cell.", "light": "Missed. All 16 energies were too low, by 0.45 eV on average (17%; DD-r²SCAN's missed by 12% and HISS's by 11%) and by up to 1.3 in ZnO, though changes over 0.2 eV within a host all had the right sign. Ten widths in GaN were within 11% on average, but their order was unreliable.", "cross_sections": "Missed badly. 30 of 44 got a value. The 16 that release under three times their relaxation energy were off by a median factor of 10, and by up to 10⁵. The other 14 were off by a median factor of about 6,000, and by up to 10¹⁰ or more, nearly all too low, as were all 7 at attractive centres.", "barriers": "Missed. The cross-sections' own had a value for only 11, which missed by 0.02 eV on average, or as much as their size. Of the 16 classical barriers on the curves, 8 were under 0.1 eV, and the rest were 0.12 to 2.3 eV. So a high barrier or a small cross-section here doesn't show that the real capture is slow."}, "known_error": "A random sample, of 69 levels of 25 defects, was repeated in HSE06 in a cell about twice as large, at one k-point. In gaps over 2 eV the levels moved by 0.3% of the gap on average, the relaxation energies by 1.5% of their mean and the barriers by 5% of theirs. In narrower gaps those were 1.3%, 7% and 27%, the last mostly in a few cases. Cross-sections typically moved under twofold, but at worst by over 10⁵ (in Ge). By the later, fuller set of those repeats, about one in nine distances between the minima, and one in seven Huang–Rhys factors, moved by 10% or more. Searching 26 crossings in all coordinates changed their barriers by about 20% of their mean, and lowered 5 by over 0.1 eV. In a small cell, VASP's HSE06 repeated 172 sums of the two relaxation energies to 0.3% of their mean in the wider gaps, and to 0.5% in the narrower. In one more it ended in another electronic state, and was 55% higher. A barrier that rests on an extended curve is rough. Searching 61 defects again, with three times the random moves, found a lower state at 7 of their 183 stable charges (4%).", "definitions": "Q is the mass-weighted distance along the straight line from the higher charge's minimum (x = 0) to the lower's (x = 1). A charge's relaxation energy is its energy at the other's structure above its own minimum. Its phonon energy is from the cell's curvature along Q about that minimum, and its Huang–Rhys factor counts the phonons in its relaxation. A barrier on the curves is the least classical energy at which the two states meet, with the carrier at its band's edge. Tunnelling or a crossing off the line can make a real activation energy far lower, and a repulsive centre's field adds to it. Marcus's is (released − λ)²/4λ, for the mean relaxation energy λ, where the two are within twofold. A capture is inverted if it releases more than the final charge's relaxation energy. Light's energies are vertical ones, between the level and that band's edge. They're given where they lie in the gap and both charges keep the carrier on the defect, and don't show that it glows. A width is at half height, for a Gaussian. It takes one vibration along the line for all those in the cell, and so is narrower than they would give wherever soft and stiff ones both take part. A cross-section is for direct capture by many phonons alone, into one final structure, and is the coefficient over √(3kT/m), with the density-of-states mass. It leaves out capture through excited or hydrogen-like states, other vibrations, Auger capture and light, so a real one can be far larger. The carrier is taken to be in its band, though many oxides trap holes by themselves. A host's atom between the sites, with an empty site beside it, has sometimes just swung aside by about 1 Å, with its bonds whole. A small v is a vacancy.", "notes_with_values_in_HSE06_unless_they_name_another_method": ["In this host HSE06 traps a hole with no defect, about 0.35 eV from its band's edge. So a defect binds one only by as much as its level is deeper than that.", "Some of these results are doubtful; see the notes after them."], "band_gap_eV": {"HSE06": 5.62, "DD-r²SCAN": 6.33, "HISS": 6.49, "r²SCAN": 4.47}, "level_above_valence_band_eV": {"HSE06": 3.91, "DD-r²SCAN": 4.19, "HISS": 4.11, "r²SCAN": 3.46}, "distance_between_the_minima_u½Å": {"HSE06": 1.9, "DD-r²SCAN": 1.9, "HISS": 1.93, "r²SCAN": 1.71}, "longest_move_of_an_atom_Å": {"HSE06": 0.15, "DD-r²SCAN": 0.15, "HISS": 0.16, "r²SCAN": 0.13}, "part_of_each_relaxation_energy_from_ions_beyond_the_cell_eV": 0.29, "states": [{"charge": -1, "net_spin_μB": 0, "structure_in_HSE06": "One Ti lies on a 7-fold site of Hf, with 7 O at 1.84 to 2.53 Å. One Y lies on a 7-fold site of Zr, with 8 O at 2.19 to 3.04 Å. Those two atoms are 3.62 Å apart.", "relaxation_energy_eV": {"HSE06": 1.08, "DD-r²SCAN": 1.11, "HISS": 1.18, "r²SCAN": 0.94}, "phonon_energy_meV": {"HSE06": 46, "DD-r²SCAN": 47, "HISS": 48, "r²SCAN": 46}, "Huang_Rhys_factor": {"HSE06": 21.0, "DD-r²SCAN": 21.0, "HISS": 22.0, "r²SCAN": 18.0}}, {"charge": -2, "net_spin_μB": 1, "structure_in_HSE06": "One Ti lies on a 7-fold site of Hf, with 7 O at 1.92 to 2.45 Å. One Y lies on a 7-fold site of Zr, with 7 O at 2.16 to 2.36 Å. Those two atoms are 3.65 Å apart.", "relaxation_energy_eV": {"HSE06": 1.17, "DD-r²SCAN": 1.2, "HISS": 1.3, "r²SCAN": 0.94}, "phonon_energy_meV": {"HSE06": 44, "DD-r²SCAN": 45, "HISS": 46, "r²SCAN": 44}, "Huang_Rhys_factor": {"HSE06": 23.0, "DD-r²SCAN": 24.0, "HISS": 25.0, "r²SCAN": 18.0}}], "electron_capture": {"reaction": "Ti_Hf–Y_Zr(-1) + e⁻ → Ti_Hf–Y_Zr(-2)", "centre": "repulsive", "energy_released_eV": {"HSE06": 1.71, "DD-r²SCAN": 2.14, "HISS": 2.38, "r²SCAN": 1.0}, "barrier_rests_on_an_extended_curve_in": "HSE06, DD-r²SCAN and r²SCAN", "barrier_on_the_curves_eV": {"HSE06": 0.06, "r²SCAN": 0.0}, "Marcus's_barrier_eV": {"HSE06": 0.08, "DD-r²SCAN": 0.21, "HISS": 0.26, "r²SCAN": 0.0}, "emitted_light_eV": {"HSE06": 0.54, "DD-r²SCAN": 0.94, "HISS": 1.08, "r²SCAN": 0.06}, "its_width_at_0_K_eV": {"DD-r²SCAN": 0.61, "HISS": 0.65}, "absorbed_light_that_frees_the_carrier_eV": {"HSE06": 2.79, "DD-r²SCAN": 3.25, "HISS": 3.56, "r²SCAN": 1.95}, "direct_multiphonon_cross_section_at_300_K_cm²": {"HSE06": 2.8e-18, "DD-r²SCAN": 1.8e-19, "HISS": 8.7e-20, "r²SCAN": 1.1e-17}, "its_range_among_the_hybrids_in_decades": 1.5, "in_HSE06": {"coupling_eV_per_u½Å": 0.0093, "coupling_taken_at": "Ti_Hf–Y_Zr(-2)", "Sommerfeld_factor_at_300_K": 0.015, "coefficient_at_300_K_cm³_per_s": 2.4e-11, "cross_section_cm²": {"150 K": 6.3e-19, "450 K": 5.9e-18}, "its_activation_energy_near_300_K_eV": 0.05}}, "hole_capture": {"reaction": "Ti_Hf–Y_Zr(-2) + h⁺ → Ti_Hf–Y_Zr(-1)", "centre": "attractive", "energy_released_eV": {"HSE06": 3.91, "DD-r²SCAN": 4.19, "HISS": 4.11, "r²SCAN": 3.46}, "barrier_on_the_curves_eV": {"HSE06": "over 2.5", "DD-r²SCAN": "over 2.5", "HISS": "over 2.5"}, "Marcus's_barrier_eV": {"HSE06": 1.73, "DD-r²SCAN": 1.99, "HISS": 1.67, "r²SCAN": 1.69}, "emitted_light_eV": {"HSE06": 2.83, "DD-r²SCAN": 3.08, "HISS": 2.93, "r²SCAN": 2.52}, "its_width_at_0_K_eV": {"HSE06": 0.54, "DD-r²SCAN": 0.55, "HISS": 0.57, "r²SCAN": 0.52}, "absorbed_light_that_frees_the_carrier_eV": {"HSE06": 5.08, "DD-r²SCAN": 5.39, "HISS": 5.41, "r²SCAN": 4.4}, "doubts_on_the_cross_section": "In HSE06 the capture releases over three times its relaxation energy, where one vibration gives far too little, and other routes usually take over. An attractive centre often captures much faster through its hydrogen-like states.", "direct_multiphonon_cross_section_at_300_K_cm²": {"HSE06": "under 1e-24", "DD-r²SCAN": "under 1e-24", "HISS": "under 1e-24", "r²SCAN": "under 1e-24"}, "in_HSE06": {"coupling_eV_per_u½Å": 0.014, "coupling_taken_at": "Ti_Hf–Y_Zr(-1)", "Sommerfeld_factor_at_300_K": 18.0}}, "agreement_between_methods": {"the_level_lies": {"in the gap's upper half": "HSE06, DD-r²SCAN, HISS and r²SCAN"}, "the_lower_barrier_on_the_curves_is": {"the electron's": "HSE06, DD-r²SCAN, HISS and r²SCAN"}, "the_electron's_capture_is": {"inverted": "HSE06, DD-r²SCAN, HISS and r²SCAN"}, "the_hole's_capture_is": {"inverted": "HSE06, DD-r²SCAN, HISS and r²SCAN"}, "range_of_λ_among_the_hybrids_as_percent_of_its_mean": 10}, "atoms_in_HSE06": {"orbital_that_takes_the_carrier": "By Löwdin's projections at x = 0.5 and one k-point, which can make like atoms differ, it has 84% on Ti1 (mostly d), and 1% on the half of the atoms that is furthest from the defect.", "bonds_and_near_distances_that_change_most_Å_from_-1_to_-2": ["O2–Ti1 1.862 → 2.079", "Zr1–O2 2.251 → 2.088", "O2–Hf1 2.237 → 2.114", "Zr2–O5 2.370 → 2.257", "O3–Ti1 2.031 → 2.141", "O1–Ti1 1.840 → 1.924"], "columns": "atom | place at x = 0, in Å from the defect's middle | move to x = 1, in Å | moments at x = 0 and 1, in μB | Bader charges likewise", "nearest_atoms": ["Ti1 | 0.19 -1.28 -1.27 | -0.01 -0.08 0.02 | 0.00 0.88 | 2.42 2.09", "Y1 | -0.19 1.28 1.27 | 0.00 -0.01 -0.01 | 0.00 0.00 | 2.28 2.27", "O1 | 0.67 -0.50 0.33 | 0.01 -0.01 0.08 | 0.00 -0.01 | -1.29 -1.35", "O2 | -0.75 0.15 -1.99 | -0.06 0.13 -0.06 | 0.00 0.02 | -1.30 -1.37", "O3 | 1.83 -0.36 -2.04 | 0.01 0.05 -0.08 | 0.00 0.01 | -1.34 -1.36", "O4 | 1.08 -2.66 -2.52 | 0.08 -0.07 -0.05 | 0.00 0.01 | -1.36 -1.39", "O5 | -1.21 -2.36 -0.14 | -0.09 -0.03 0.08 | 0.00 0.01 | -1.36 -1.38", "O6 | 1.21 2.39 2.57 | 0.00 -0.01 -0.01 | 0.00 0.00 | -1.40 -1.40", "O7 | -0.85 0.27 3.19 | 0.01 0.01 0.00 | 0.00 0.00 | -1.39 -1.39", "O8 | -2.07 0.28 0.48 | -0.01 0.00 -0.01 | 0.00 0.00 | -1.36 -1.37", "O9 | -1.34 2.73 -0.08 | 0.00 0.01 0.00 | 0.00 0.00 | -1.41 -1.41", "O10 | 1.40 -2.80 -0.03 | -0.03 -0.04 0.00 | 0.00 0.01 | -1.36 -1.37", "O11 | -1.52 2.71 2.56 | 0.00 0.01 0.00 | 0.00 0.00 | -1.39 -1.40", "O12 | 1.42 2.39 -0.07 | 0.00 0.00 -0.01 | 0.00 0.00 | -1.39 -1.39", "Hf1 | -2.54 1.29 -1.28 | 0.04 0.00 -0.03 | 0.00 0.00 | 2.78 2.77", "Zr1 | -0.21 1.30 -3.85 | -0.02 -0.03 0.05 | 0.00 0.01 | 2.74 2.73", "Zr2 | -2.87 -1.37 1.22 | 0.01 -0.01 -0.01 | 0.00 0.00 | 2.72 2.72"]}, "curves_in_HSE06": {"columns": "x | Q in u½Å | the cell's energy in eV above its own minimum, of Ti_Hf–Y_Zr(-1) | of Ti_Hf–Y_Zr(-2). Brackets mark a point that the curve leaves out, as one charge's electrons are changing their state there or before it, and a dash one that wasn't obtained.", "points": ["-1.46 | -2.76 | 2.639 | –", "-1.12 | -2.12 | 1.433 | –", "-0.77 | -1.46 | 0.629 | –", "-0.40 | -0.77 | 0.160 | (1.745)", "0.00 | 0.00 | 0.000 | 0.881", "0.25 | 0.47 | 0.055 | 0.489", "0.50 | 0.95 | 0.211 | 0.214", "0.75 | 1.42 | 0.458 | 0.053", "1.00 | 1.90 | 0.792 | 0.000", "1.41 | 2.66 | 1.505 | 0.136", "1.85 | 3.51 | 2.535 | 0.600", "2.30 | 4.36 | 3.845 | 1.406", "2.76 | 5.23 | 5.502 | 2.613"]}, "host_crystal": {"primitive_cell_Å": ["0.0000 5.0511 0.0000", "-0.0077 0.0000 5.0781", "5.2654 0.0000 -0.0080"], "supercell_matrix": [[-2, 1, -1], [1, -2, -1], [-1, -2, 1]], "nearest_image_Å": 12.5, "means_over_directions_in_r²SCAN": {"optical_permittivity": 4.88, "static_permittivity": 23.6, "mean_longitudinal_optical_phonon_meV": 83}, "masses_of_one_band_and_valley_in_HSE06": {"electron": {"density_of_states": 1.8, "harmonic_mean": 1.8}, "hole": {"density_of_states": 2.5, "harmonic_mean": 1.7}}}, "notes_on_the_results": {"notes_with_values_in_HSE06_unless_they_name_another_method": ["In the search for starts this pair at -2 lay above its separated parts at every Fermi level, so there it isn't bound, and would last only while they can't move."]}, "run_times": ["HSE06 relaxation and search for lower electronic states in our DFT code, 3 runs (144 atoms): 28 to 51 s each on one H100.", "HSE06 in our DFT code: both charges' relaxations, the points of both curves, and the searches for lower electronic states (144 atoms): 232 s on one H100.", "HSE06 relaxation of the perfect supercell, and band edges in the primitive cell, in our DFT code (144 atoms): 24 s on one H200.", "HSE06 electron–phonon couplings with the band edges in our DFT code (144 atoms): 175 s on one H100.", "DD-r²SCAN in our DFT code: both charges' relaxations, the points of both curves, and the searches for lower electronic states (144 atoms): 272 s on one H100.", "DD-r²SCAN relaxation of the perfect supercell, and band edges in the primitive cell, in our DFT code (144 atoms): 24 s on one H200.", "HISS in our DFT code: both charges' relaxations, the points of both curves, and the searches for lower electronic states (144 atoms): 369 s on one H100.", "HISS relaxation of the perfect supercell, and band edges in the primitive cell, in our DFT code (144 atoms): 34 s on one H200.", "r²SCAN in our DFT code: both charges' relaxations, the points of both curves, and the searches for lower electronic states (144 atoms): 911 s on 32 vCPUs (Intel Xeon 6975P-C).", "r²SCAN relaxation of the perfect supercell, and band edges in the primitive cell, in our DFT code (144 atoms): 17 s on 32 vCPUs (AMD EPYC)."]}